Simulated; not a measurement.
{"formula": "KNO3", "space_group": "Pnma", "property": "the electronic and static permittivities, Born charges and optical vibrations at Γ", "method": {"name": "the dielectric response, starting from the crystal as relaxed in r²SCAN+D4", "program": "our DFT code", "run_in": "r²SCAN+D4", "as_run": ["Our DFT code calculated the response to a field by perturbation theory in r²SCAN, and the vibrations at Γ from displacements in r²SCAN+D4, for the relaxed crystal."], "by_quantity": ["birefringence: r²SCAN, of the electrons alone, at long wavelengths; in size", "electronic permittivity: r²SCAN", "refractive index: r²SCAN, of the electrons alone, at long wavelengths"], "in_general": "Perturbation theory gives the electronic permittivity and, except in most magnets, the Born charges. Where it can't take the ground state's functional, another stands in. Harmonic vibrations give the ions' part. Against measurements, r²SCAN's electronic permittivity was typically 5% off (HSE06's 2%), at worst 31% high or 66% low, and the top frequency 3%. Across 120 crystals, r²SCAN's static permittivity was typically 4% off below 20, and 21% above. Our DFT code gives the electrons' response and force constants. A repeat uses VASP. Our own scripts take slopes where runs give only forces or Berry phases, impose symmetry and sum rules, find the modes, and apply Gonze and Lee's formulas."}, "notes": ["Our DFT code calculated the response to a field by perturbation theory in r²SCAN, and the vibrations at Γ from displacements in r²SCAN+D4, for the relaxed crystal."], "structure": {"cell": {"a": 6.166, "b": 5.403, "c": 9.153}, "sites": [["K", "4c", 0.2454, 0.25, 0.0836], ["N", "4c", 0.0933, 0.25, 0.7458], ["O", "4c", 0.097, 0.25, 0.6089], ["O", "8d", 0.0934, 0.049, 0.8144]], "relaxed_in": "r²SCAN+D4", "starting_structure": "a measured one from the Crystallography Open Database"}, "values": {"electronic_permittivity": "2.1 (in r²SCAN)", "static_permittivity": 4.1, "refractive_index": "1.448 (in r²SCAN)", "birefringence": "0.164 (in r²SCAN)", "lowest_optical_vibration_at_Γ_in_cm⁻¹": 56, "highest_vibration_at_Γ_without_the_longitudinal_shift_in_cm⁻¹": 1474, "highest_vibration_at_Γ_with_the_longitudinal_shift_in_cm⁻¹": 1481}, "notes_on_the_results": {"notes": ["Electronic permittivity ε∞, with the ions held: 1.79 along a, 2.25 along b and 2.25 along c, with a mean of 2.10. Well below the gap and above the vibrations, the mean gives a refractive index of 1.448, and the birefringence is 0.164.", "Born charges in e, as means over directions: K +1.19, N +1.70 (principal values +0.22, +2.43 and +2.45), O1 −0.96 (principal values −1.75, −0.70 and −0.44), O2 −0.97 (principal values −1.75, −0.71 and −0.44).", "Static permittivity, with the ions free and the cell held: 3.73 along a, 4.33 along b and 4.27 along c, with a mean of 4.11. Of the 2.01 that the ions add to the mean, 0.64 comes from the vibration at 128 cm⁻¹ (kinetic energy 61% K and 30% O), 0.55 from that at 162 cm⁻¹ (57% K and 36% O) and 0.52 from that at 167 cm⁻¹ (58% K and 34% O). The polar vibrations' mean frequency, weighted by what each adds and taken over inverse squares, is 154 cm⁻¹. That leaves out those under 128 cm⁻¹, which together add only 0.09.", "Optical vibrations at Γ, without the longitudinal shift, run from 56 to 1474 cm⁻¹, and number 57. The lowest one's kinetic energy is 51% O, 35% K and 14% N, and the highest one's 70% N and 30% O. With the field that a long polar wave brings, the highest frequency in any direction is 1481 cm⁻¹."]}, "run_times": {"this_calculation": ["Our DFT code, r²SCAN+D4 finite-difference Γ-point phonons with their ground state (20 atoms, 36 k-points): 41 s on 16 vCPUs (AMD EPYC).", "Our DFT code, r²SCAN DFPT permittivity and Born charges with their ground state (20 atoms, 36 k-points, further k-points of its own for the field's response): 17 s on 16 vCPUs (AMD EPYC).", "Together these used 15 vCPU-minutes."]}}